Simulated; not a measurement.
{"formula": "Cd2SnSiP4", "space_group": "I-4", "property": "point defect", "of": {"defect": "C on P's site"}, "method": {"name": "DD-RSH-CAM supercell at one k-point, with the atoms held where r²SCAN left them after a search in PBEsol, and corrected for its size", "program": "VASP 6.6.1, with our DFT code for the band gap and the permittivities, and pydefect 0.10.1 for the correction", "known_error": "Four deep acceptors' levels were 0.4 to 1.2 eV deeper than measured."}, "notes": ["Charges from +3 to −1 were calculated, in a supercell of 48 atoms whose images lie 10.7 Å apart. There, at one mean-value k-point, away from Γ, VASP relaxed 16 defect structures with PBEsol, and then, with r²SCAN, the best at each charge that the defect held. A relaxation stops, often at its first step in the second functional, once it is predicted to gain under 4 meV more in the first or 8 meV in the second, and that gain is counted. One that runs out of steps may have up to 50 meV left. The size correction (after Kumagai and Oba) uses a static permittivity of 12.7 to 13.0 by axis.", "Only the nearest neighbours are listed, so longer bonds may be left out.", "The remaining notes are on the crystal's structure and ground state.", "The gap in r²SCAN is typically 20 to 30% too narrow, by our tests."], "structure": {"cell": {"a": 5.81, "c": 11.054}, "sites": [["Cd", "2a", 0, 0, 0], ["Cd", "2c", 0, 0.5, 0.25], ["Sn", "2b", 0, 0, 0.5], ["Si", "2d", 0, 0.5, 0.75], ["P", "8g", 0.2231, 0.2709, 0.6338]], "relaxed_in": "r²SCAN", "starting_structure": "a calculated one, made by putting other elements into a structure from the Materials Project or the Crystallography Open Database and relaxing it with the learned potential PET-OMat"}, "values": {"host_band_gap_eV": 1.97, "stable_charges": [0, -1], "further_charges_may_be_stable": true, "transition_levels": [{"charges": "0/-1", "above_valence_band_eV": 0.27, "below_conduction_band_eV": 1.7}]}, "ground_state": {"method": "r²SCAN", "program": "our DFT code", "energy_above_hull_meV_per_atom": 4, "magnetic_order": "none"}, "notes_on_the_results": {"notes": ["VASP then ran DD-RSH-CAM on six of the defect's structures and on the perfect cell, with the atoms held. Those are the states that were stable in r²SCAN or might become so, and the hybrid hasn't tested any other charge. The valence-band top is the perfect cell's highest level, moved by r²SCAN's step from its k-point to the true top, and the gap of 2.0 eV is DD-RSH-CAM's by our DFT code. These values leave out spin–orbit coupling, which hardly changes the ground state's gap. DD-RSH-CAM's share of exact exchange falls from 100% at short range to 10% at long range, which is the inverse of the crystal's electronic permittivity, and is half way between at 0.4 Å.", "As the Fermi level rises through the gap, the defect's charge goes from 0 to −1. (0/−1) lies 0.27 eV above the valence-band top and 1.70 eV below the conduction-band bottom. No positive state was found to be stable in the gap (but no starting structure put a second hole into the first one's distortion).", "Counting from the valence-band top, the study from r²SCAN's energies, in HSE06's gap of 2.0 eV, has (0/−1) at 0.15 eV. That puts (0/−1) 1.80 eV below HSE06's conduction-band bottom. That study's energy at a charge of 0 isn't plain r²SCAN's, whose self-interaction tends to spread a carrier. The trapped hole's energy is taken from its orbital, as calculated in the same structure without that carrier.", "At a charge of −1, it has 1 Si at 1.84 Å, 1 Sn at 2.17 Å and 2 Cd at 2.28 to 2.31 Å, where P had 1 Si at 2.26 Å, 1 Sn at 2.52 Å and 2 Cd at 2.56 to 2.59 Å. At a charge of 0, with one unpaired electron and 47% of the atoms' spin on one C, it has 1 Si at 1.89 Å, 1 Sn at 2.18 Å and 2 Cd at 2.29 to 2.54 Å, where P had 1 Si at 2.26 Å, 1 Sn at 2.52 Å and 2 Cd at 2.56 to 2.59 Å."]}, "run_times": {"this_property": ["Our DFT code, r²SCAN DFPT permittivity and Born charges with their ground state (8 atoms, 75 k-points, 7×7×7 k-mesh for the density and further k-points of its own for the field's response): 35 s on 16 vCPUs (AMD EPYC).", "Our DFT code, RPA@r²SCAN dielectric matrix at one q-point with its ground state (8 atoms, 4 k-points, 778 empty bands, 150 eV screening cutoff): 14 s on 16 vCPUs (AMD EPYC).", "Our DFT code, DD-RSH-CAM single point (8 atoms, 4×4×4 k-mesh): 31 s on 16 vCPUs (AMD EPYC).", "Our DFT code, DD-RSH-CAM's screened stand-in single point with band energies (8 atoms, 4×4×4 k-mesh, bands at 2 k-points): 54 s on 16 vCPUs (AMD EPYC).", "Our DFT code, r²SCAN single point (8 atoms, 4×4×4 k-mesh): 9 s on 4 vCPUs (AMD EPYC).", "Our DFT code, HSE06 single point with band energies (8 atoms, 4×4×4 k-mesh, bands at 2 k-points): 47 s on 16 vCPUs (AMD EPYC).", "Our DFT code, r²SCAN single point with band energies (8 atoms, 5×5×5 k-mesh, bands at 4 k-points): 9 s on 4 vCPUs (AMD EPYC).", "Our DFT code, r²SCAN DFPT Γ-point phonons, permittivity and Born charges with their ground state (8 atoms, 75 k-points, 7×7×7 k-mesh for the density and further k-points of its own for the field's response): 45 s on 16 vCPUs (AMD EPYC).", "pydefect, finite-size charge corrections, 24 runs: 2 to 3 s each on 4 vCPUs (AMD EPYC), summing to 67 s.", "Its runs, timed or not, include those on the perfect crystal, and the semilocal search for the defect's structures."]}}